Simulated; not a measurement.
{"formula": "KNbO3", "space_group": "Pm-3m", "property": "the elastic constants, and the bulk, shear and Young's moduli", "method": {"name": "small strains, starting from the crystal as relaxed in rev-vdW-DF2", "program": "VASP 6.6.1", "run_in": "rev-vdW-DF2", "as_run": ["VASP strained the relaxed crystal, in rev-vdW-DF2."], "in_general": "The cell is strained slightly along each independent direction, its atoms are relaxed, and the elastic constants are read from the stresses, in the ground state's own method and magnetic order. The moduli are Hill's means for a dense polycrystal at 0 K. They say how a perfect crystal gives at first, and nothing of when it yields or breaks. Our DFT code, VASP or ABINIT gives the forces and stresses, and our own scripts fit the constants to them. Outside our DFT code they also relax the atoms, and they correct VASP's stress for its cutoff."}, "notes": ["VASP strained the relaxed crystal, in rev-vdW-DF2."], "structure": {"cell": {"a": 4.006}, "sites": [["K", "1a", 0, 0, 0], ["Nb", "1b", 0.5, 0.5, 0.5], ["O", "3c", 0, 0.5, 0.5]], "relaxed_in": "rev-vdW-DF2", "starting_structure": "a calculated one from the Materials Project"}, "values": {"bulk_modulus_in_GPa": 184, "shear_modulus_in_GPa": 118, "Young's_modulus_in_GPa": 292}, "notes_on_the_results": {"notes": ["Elastic constants in GPa (atoms relaxed under strains of about 1%): C₁₁ = 403, C₁₂ = 74.2, C₄₄ = 94.6.", "A polycrystal, by Hill's mean: bulk modulus 184 GPa, shear modulus 118 GPa, Young's modulus 292 GPa, Poisson's ratio 0.24."]}, "run_times": {"this_calculation": ["The learned potential PET-OMat, finite-difference Hessian to precondition DFT's relaxation, 2 runs (5 atoms): 1 s each on 4 vCPUs (AMD EPYC).", "VASP, rev-vdW-DF2 relaxation in a fixed cell for the elastic constants, 2 runs (5 atoms, 7×7×7 k-mesh, 1 step): 49 to 71 s each on 16 vCPUs (Intel Xeon).", "Together these used 32 vCPU-minutes."]}}